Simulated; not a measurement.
{"material": "amorphous Sn₀.₈Ga₀.₂O₁.₉ on Si", "family": "amorphous insulators on silicon, germanium and other cubic channels", "design": {"channel": "Si", "host": "Sn", "guest": "Ga", "share": 0.2, "nitrogen": 0}, "what": "one cell of amorphous Sn₀.₈Ga₀.₂O₁.₉", "formula": "Ga8Sn32O76", "method": "Quenched from the melt with the learned potential PET-MAD, which also gave the vibrations, and relaxed with its cell in r²SCAN (our DFT code). The gap with vibrations is from one snapshot, so its difference from the gap at rest is noisy. A gap is at Γ. It passes over one filled level for every 20 anions, and up to as many empty ones that are spread over fewer than ten atoms. The optical permittivity is from r²SCAN in VASP.", "check_against_measurements": {"summary": "This method failed its check, against internal photoemission from one group on 12 channels and photoemission from seven groups on silicon. Between channels, a change in the insulator's conduction edge over the channel's valence edge was 0.68 eV off (root mean square), where 0.5 was allowed and predicting no change gives 0.70. A change of insulator was 0.69 eV off for electrons, against 0.64, and 0.87 for holes, against 0.92. Without silica, both were about twice as far off as predicting no change. Against internal photoemission, the conduction edges of insulators other than silica lay 0.5 eV too low on silicon, on average, and 0.5 eV too high on germanium. Barriers for holes were 0.7 eV too high on average, and Al₂O₃'s and HfO₂'s on silicon 0.9 to 2.3 eV too high. Nine of the alloy channels weren't compared, SiGe among them. The channel's gap, which the barrier for electrons subtracts, is unchecked, as are the density, the permittivity and the bonds.", "properties": {}}, "caveats": ["By our own rule, a cell is partly crystallised if its cations' strongest Bragg peak is over half a perfect crystal's. Glassy ones have 0.15 to 0.4 of it, and some lie between.", "The hybrid's gaps of these glasses can miss those of real films by about 2 eV either way. Silica's is 9.9 eV against a measured 8.9 (Afanas'ev and Stesmans, 2000)."], "quench_ps": 14.7, "partly_crystallised": false, "density_g_cm3": 6.005, "optical_permittivity_zz": 3.96, "gap_ev": {"r2scan": 1.551, "hse06": 2.584, "dielectric_dependent_pbe0": 3.338, "dielectric_dependent_pbe0_with_vibrations": 3.165}, "cations": {"Ga": {"anions_around": 4.5, "median_bond_angstrom": 1.895}, "Sn": {"anions_around": 5.688, "median_bond_angstrom": 2.064}}, "largest_force_left_ev_angstrom": 0.036, "structure_from_learned_potential": {"lattice_angstrom": [[11.57, 0.0, 0.0], [0.0, 11.57, 0.0], [0.0, 0.0, 11.57]], "sites_fractional": [["O", 0.8394, 0.6961, 0.0486], ["O", 0.6067, 0.2661, 0.8372], ["O", 0.9941, 0.6508, 0.5436], ["O", 0.8637, 0.4231, 0.4665], ["Sn", 0.3485, 0.577, 0.8066], ["Sn", 0.1449, 0.9, 0.4056], ["Ga", 0.3226, 0.1775, 0.9054], ["Sn", 0.658, 0.1307, 0.3948], ["O", 0.9242, 0.5909, 0.2957], ["O", 0.1643, 0.0023, 0.218], ["O", 0.1937, 0.1264, 0.9825], ["Sn", 0.0806, 0.0076, 0.9356], ["O", 0.4254, 0.7969, 0.1283], ["O", 0.6134, 0.4616, 0.3183], ["Ga", 0.8126, 0.0196, 0.7852], ["Sn", 0.8691, 0.5193, 0.0242], ["Ga", 0.7614, 0.324, 0.8752], ["O", 0.7097, 0.4575, 0.9432], ["O", 0.4091, 0.6189, 0.2913], ["Sn", 0.4547, 0.1659, 0.1679], ["O", 0.2842, 0.0988, 0.4917], ["Sn", 0.921, 0.7619, 0.9103], ["O", 0.2756, 0.7623, 0.7562], ["Sn", 0.6261, 0.8513, 0.8566], ["O", 0.4769, 0.4661, 0.8638], ["O", 0.6633, 0.0285, 0.8489], ["Sn", 0.2138, 0.3682, 0.256], ["O", 0.1595, 0.2556, 0.6471], ["O", 0.2931, 0.2227, 0.1923], ["O", 0.7837, 0.0035, 0.6309], ["O", 0.7835, 0.5666, 0.6678], ["O", 0.008, 0.871, 0.0009], ["O", 0.6127, 0.074, 0.1357], ["Sn", 0.0746, 0.6391, 0.2249], ["O", 0.6419, 0.8473, 0.0413], ["O", 0.4645, 0.8957, 0.8604], ["O", 0.9144, 0.5905, 0.8679], ["O", 0.168, 0.5295, 0.3268], ["O", 0.0194, 0.8865, 0.5505], ["Sn", 0.3146, 0.5571, 0.4231], ["Sn", 0.3634, 0.6296, 0.1213], ["Sn", 0.9021, 0.0121, 0.5029], ["O", 0.7396, 0.6181, 0.4185], ["Sn", 0.9554, 0.5865, 0.6947], ["O", 0.5488, 0.2912, 0.0744], ["O", 0.3086, 0.3308, 0.9307], ["O", 0.1464, 0.9828, 0.7794], ["O", 0.4555, 0.2741, 0.5722], ["Sn", 0.4771, 0.3413, 0.7359], ["O", 0.0293, 0.434, 0.6762], ["Sn", 0.5619, 0.9069, 0.1931], ["Sn", 0.1289, 0.8462, 0.6822], ["Sn", 0.4175, 0.0986, 0.5977], ["O", 0.749, 0.5314, 0.151], ["O", 0.5242, 0.7649, 0.4789], ["O", 0.3414, 0.3889, 0.3766], ["O", 0.6676, 0.2949, 0.48], ["O", 0.0378, 0.5353, 0.082], ["Sn", 0.7542, 0.4026, 0.5926], ["Ga", 0.1799, 0.3959, 0.7321], ["O", 0.1853, 0.5214, 0.85], ["Sn", 0.5114, 0.3627, 0.4281], ["O", 0.6517, 0.7918, 0.6847], ["Sn", 0.1333, 0.1834, 0.4913], ["O", 0.6068, 0.4492, 0.6738], ["O", 0.0198, 0.7416, 0.7626], ["O", 0.9155, 0.3633, 0.9656], ["O", 0.6479, 0.6775, 0.8849], ["Sn", 0.1625, 0.4087, 0.9877], ["O", 0.1012, 0.3059, 0.8507], ["O", 0.4124, 0.0013, 0.2122], ["O", 0.471, 0.6556, 0.7091], ["Sn", 0.6346, 0.897, 0.541], ["Sn", 0.3863, 0.7732, 0.6012], ["O", 0.7728, 0.2, 0.9824], ["O", 0.8087, 0.8687, 0.8426], ["Ga", 0.1537, 0.1418, 0.1429], ["O", 0.1098, 0.2789, 0.3558], ["O", 0.2416, 0.8745, 0.5568], ["O", 0.8007, 0.8585, 0.4611], ["O", 0.3296, 0.4404, 0.6919], ["Sn", 0.9938, 0.2444, 0.728], ["Ga", 0.634, 0.6201, 0.728], ["Sn", 0.6076, 0.143, 0.9685], ["Ga", 0.5574, 0.4309, 0.9992], ["Sn", 0.794, 0.4648, 0.3125], ["Sn", 0.9071, 0.2438, 0.0929], ["O", 0.8219, 0.1054, 0.383], ["O", 0.0979, 0.3077, 0.1233], ["O", 0.6269, 0.7409, 0.2385], ["O", 0.4814, 0.5287, 0.4865], ["Sn", 0.6637, 0.6762, 0.0762], ["O", 0.587, 0.0756, 0.5441], ["O", 0.3927, 0.1759, 0.758], ["Sn", 0.8894, 0.7118, 0.4261], ["O", 0.5218, 0.2155, 0.3247], ["O", 0.2054, 0.7129, 0.1421], ["O", 0.2755, 0.8265, 0.3318], ["O", 0.6127, 0.9621, 0.3551], ["O", 0.9989, 0.1027, 0.0833], ["Ga", 0.3349, 0.8257, 0.9009], ["O", 0.4612, 0.9282, 0.6219], ["O", 0.5251, 0.5648, 0.0833], ["O", 0.8398, 0.3232, 0.2228], ["O", 0.3522, 0.6711, 0.9507], ["Sn", 0.5725, 0.6336, 0.3687], ["O", 0.9736, 0.1606, 0.5777], ["O", 0.2735, 0.4732, 0.1193], ["Sn", 0.279, 0.8868, 0.1672], ["O", 0.029, 0.7808, 0.33], ["O", 0.2723, 0.6492, 0.5537], ["O", 0.0548, 0.0466, 0.4086], ["O", 0.2392, 0.9053, 0.9954], ["O", 0.4369, 0.111, 0.9941], ["O", 0.9445, 0.1003, 0.8276], ["O", 0.8263, 0.3088, 0.7277]]}, "structure_after_r2scan": {"lattice_angstrom": [[11.596, 0.072, -0.091], [0.072, 11.61, -0.056], [-0.091, -0.056, 11.447]], "sites_fractional": [["O", 0.8401, 0.6963, 0.0494], ["O", 0.6059, 0.2647, 0.8359], ["O", 0.9951, 0.6515, 0.5441], ["O", 0.8631, 0.4217, 0.4692], ["Sn", 0.3457, 0.5781, 0.8011], ["Sn", 0.145, 0.9027, 0.4044], ["Ga", 0.3199, 0.179, 0.9021], ["Sn", 0.6569, 0.1295, 0.3968], ["O", 0.9286, 0.5897, 0.2957], ["O", 0.1656, 0.0055, 0.2163], ["O", 0.1924, 0.1263, 0.9777], ["Sn", 0.0804, 0.0045, 0.9367], ["O", 0.425, 0.7967, 0.1271], ["O", 0.6171, 0.4608, 0.3198], ["Ga", 0.8113, 0.0194, 0.7879], ["Sn", 0.8684, 0.5195, 0.0223], ["Ga", 0.759, 0.322, 0.8765], ["O", 0.707, 0.4578, 0.9416], ["O", 0.4103, 0.6201, 0.2926], ["Sn", 0.4547, 0.1655, 0.1662], ["O", 0.2829, 0.0993, 0.4896], ["Sn", 0.9214, 0.7602, 0.9111], ["O", 0.2749, 0.7602, 0.756], ["Sn", 0.6267, 0.8518, 0.8564], ["O", 0.4721, 0.4653, 0.864], ["O", 0.661, 0.0278, 0.848], ["Sn", 0.2147, 0.3682, 0.2577], ["O", 0.16, 0.2481, 0.6551], ["O", 0.2942, 0.2234, 0.1917], ["O", 0.7847, 0.0034, 0.6313], ["O", 0.7828, 0.5672, 0.6668], ["O", 0.0078, 0.8701, 0.0023], ["O", 0.612, 0.0732, 0.1357], ["Sn", 0.0766, 0.6397, 0.2245], ["O", 0.6423, 0.8477, 0.0423], ["O", 0.4639, 0.8917, 0.8598], ["O", 0.9144, 0.5891, 0.8668], ["O", 0.1712, 0.531, 0.3273], ["O", 0.0176, 0.885, 0.5475], ["Sn", 0.3193, 0.5566, 0.4243], ["Sn", 0.3637, 0.6292, 0.1213], ["Sn", 0.9015, 0.0115, 0.5031], ["O", 0.7436, 0.6205, 0.4157], ["Sn", 0.9554, 0.5838, 0.6932], ["O", 0.5472, 0.2918, 0.0741], ["O", 0.3044, 0.3315, 0.928], ["O", 0.1381, 0.9788, 0.7771], ["O", 0.4564, 0.2746, 0.5697], ["Sn", 0.4762, 0.3421, 0.7345], ["O", 0.029, 0.4317, 0.671], ["Sn", 0.5611, 0.9065, 0.1918], ["Sn", 0.1267, 0.8406, 0.6806], ["Sn", 0.4181, 0.1001, 0.5954], ["O", 0.7513, 0.5322, 0.151], ["O", 0.5247, 0.7644, 0.4788], ["O", 0.3462, 0.3902, 0.3748], ["O", 0.6693, 0.2922, 0.4834], ["O", 0.0385, 0.536, 0.0789], ["Sn", 0.7546, 0.4021, 0.5948], ["Ga", 0.1783, 0.394, 0.7327], ["O", 0.1848, 0.5227, 0.8475], ["Sn", 0.5156, 0.3634, 0.4277], ["O", 0.6512, 0.792, 0.6842], ["Sn", 0.131, 0.1829, 0.4941], ["O", 0.6076, 0.4486, 0.6768], ["O", 0.0192, 0.739, 0.7629], ["O", 0.9103, 0.3613, 0.9678], ["O", 0.649, 0.6779, 0.8854], ["Sn", 0.162, 0.4137, 0.9887], ["O", 0.0946, 0.3123, 0.8548], ["O", 0.4126, 0.0022, 0.2107], ["O", 0.4711, 0.6558, 0.7091], ["Sn", 0.6346, 0.8963, 0.54], ["Sn", 0.3877, 0.7764, 0.6017], ["O", 0.771, 0.198, 0.9848], ["O", 0.809, 0.8686, 0.8442], ["Ga", 0.1561, 0.1442, 0.1397], ["O", 0.114, 0.2853, 0.3633], ["O", 0.2398, 0.8759, 0.5583], ["O", 0.8002, 0.8582, 0.4596], ["O", 0.3258, 0.4395, 0.6867], ["Sn", 0.9931, 0.242, 0.7318], ["Ga", 0.6335, 0.6182, 0.7284], ["Sn", 0.6064, 0.1437, 0.9682], ["Ga", 0.5571, 0.4314, 1.0], ["Sn", 0.7972, 0.4667, 0.3135], ["Sn", 0.9063, 0.2433, 0.0948], ["O", 0.8194, 0.1016, 0.3808], ["O", 0.0989, 0.3102, 0.1247], ["O", 0.6265, 0.7409, 0.2389], ["O", 0.4864, 0.5289, 0.488], ["Sn", 0.6642, 0.6761, 0.0756], ["O", 0.5873, 0.0755, 0.5464], ["O", 0.3931, 0.1772, 0.7559], ["Sn", 0.892, 0.7141, 0.424], ["O", 0.5226, 0.2157, 0.3241], ["O", 0.2058, 0.7131, 0.1429], ["O", 0.2775, 0.8301, 0.3336], ["O", 0.6109, 0.9616, 0.3557], ["O", 0.0008, 0.1042, 0.0837], ["Ga", 0.3363, 0.8233, 0.903], ["O", 0.4609, 0.9303, 0.6202], ["O", 0.5262, 0.5662, 0.0841], ["O", 0.8434, 0.3223, 0.2277], ["O", 0.3514, 0.6688, 0.9498], ["Sn", 0.5748, 0.6332, 0.3688], ["O", 0.9717, 0.1604, 0.5785], ["O", 0.2744, 0.4738, 0.1208], ["Sn", 0.2798, 0.8877, 0.1683], ["O", 0.0303, 0.7821, 0.3282], ["O", 0.2751, 0.6523, 0.5527], ["O", 0.0532, 0.0478, 0.4082], ["O", 0.2388, 0.905, 0.9948], ["O", 0.436, 0.1127, 0.9913], ["O", 0.9425, 0.1007, 0.8306], ["O", 0.8267, 0.3084, 0.7295]]}, "run_times": ["r²SCAN and HSE06 on the channel's crystal in our DFT code (8 atoms): 26 s on 16 vCPUs (Intel Xeon).", "melt, quench and vibrations of the glass with PET-MAD, 6 runs (116 atoms): 1,945 to 2,359 s each on 4 vCPUs (AMD EPYC, Intel Xeon).", "r²SCAN relaxation of the glass in our DFT code, 6 runs (116 atoms): 123 to 520 s each on 16 vCPUs (AMD EPYC, Intel Xeon).", "levels of the glass in our DFT code, once with HSE06 and twice with dielectric-dependent PBE0, 6 runs (116 atoms): 634 to 884 s each on 16 vCPUs (Intel Xeon).", "melt and quench of the insulator on the channel with PET-MAD, 10 runs (220 atoms): 538 to 1,325 s each on 16 vCPUs (AMD EPYC, Intel Xeon).", "r²SCAN relaxation of the stack in our DFT code, 10 runs (220 atoms): 168 to 355 s each on 16 vCPUs (AMD EPYC, Intel Xeon)."]}